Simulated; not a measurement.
{"formula": "RbBi2", "space_group": "Fd-3m", "property": "the elastic constants, and the bulk, shear and Young's moduli, in a hybrid", "method": {"name": "small strains in a hybrid, starting from the crystal as relaxed in PBE0", "program": "dft", "run_in": "PBE0", "as_run": ["There are no reliable elastic constants in PBE0. The stiffness against some strain depends too strongly on the k-mesh. With 125 k-points on the coarse mesh in place of 64, some strain costs next to nothing, or lowers the energy."], "in_general": "The crystal is strained slightly along each independent direction, in the hybrid that relaxed it and its own magnetic order. Each cell's atoms are relaxed on a coarse k-mesh, and r²SCAN's change of stress on a fine one corrects for that, except in a magnetic or correlated insulator, or where a strain nearly closes r²SCAN's gap. The moduli are Hill's means at 0 K. The DFT code relaxes the crystal and each strained cell's atoms, and gives the stresses. Our own scripts combine them and fit the constants.", "caveats": ["Those differ slightly, which adds to the error of any difference between the runs, and can by itself fail a check."]}, "caution": "Some of these results are doubtful; see the notes after them.", "values": {"bulk_modulus_in_GPa": null, "shear_modulus_in_GPa": null, "Young's_modulus_in_GPa": null}, "structure": {"origin_choice": 2, "cell": {"a": 9.634}, "sites": [["Rb", "8a", 0.125, 0.125, 0.125], ["Bi", "16d", 0.5, 0.5, 0.5]], "relaxed_in": "PBE0", "starting_structure": "a calculated one from the Materials Project"}, "notes_on_the_results": {"notes": ["There are no reliable elastic constants in PBE0. The stiffness against some strain depends too strongly on the k-mesh. With 125 k-points on the coarse mesh in place of 64, some strain costs next to nothing, or lowers the energy.", "A linear fit to the stresses all the same gives, in GPa, C₁₁ = 43.4, C₁₂ = 24.9, C₄₄ = 4.8 (atoms relaxed under strains of about 2%). Hill's mean of those gives a bulk modulus of 31.1 GPa and a shear modulus of 6.2 GPa. These numbers may be far off, and don't count as results."]}, "run_times": {"this_calculation": ["r²SCAN relaxation in a fixed cell for the elastic constants, 3 runs (6 atoms, 10×10×10 k-mesh): from 8 s (1 step) to 24 s (3 steps) on 16 vCPUs (AMD EPYC), summing to 55 s.", "PBE0 relaxation in a fixed cell for the elastic constants, 2 runs (6 atoms, 4×4×4 k-mesh): 57 s (1 step) and 3.1 min (3 steps) on 16 vCPUs.", "r²SCAN single point for the elastic constants, 4 runs (6 atoms): from 6 s (4×4×4 k-mesh) to 8 s (5×5×5 k-mesh) on 4 vCPUs (Intel Xeon), summing to 28 s.", "r²SCAN single point for the elastic constants, 2 runs (6 atoms, 10×10×10 k-mesh): 10 to 13 s each on 16 vCPUs.", "PBE0 single point for the elastic constants, 2 runs (6 atoms, 5×5×5 k-mesh): 71 to 75 s each on 16 vCPUs (AMD EPYC).", "Together these used 2.1 vCPU-hours."]}}